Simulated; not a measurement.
{"formula": "TlPaSe3", "space_group": "R-3", "property": "spin–orbit splittings at the band edges", "method": {"name": "r²SCAN with spin–orbit coupling", "program": "dft", "known_error": "In our tests on 11 semiconductors with no atom heavier than tellurium, r²SCAN's split-off energies were typically 5% under the measured ones (in Carrier and Wei, arXiv:cond-mat/0403409), while its gaps are usually too narrow, and its spin splittings have had only one test against measurement (Sakano et al., arXiv:1205.3005)."}, "notes": ["The bands, and so the gap, were made self-consistent with spin–orbit coupling, with no atom moved.", "The crystal has an inversion, which with time reversal keeps every level twofold, so no band's spins are split.", "Coordinates of k are in the reciprocal axes of the conventional cell.", "The remaining notes are on the crystal's structure and ground state.", "Few compounds of Pa have been made, so a missing competing phase is likelier than usual.", "Without spin–orbit coupling, a narrow gap in r²SCAN+rVV10 of a compound of Sb, Te, Hg or Tl can be too wide as well as too narrow.", "With spin–orbit coupling a gap in r²SCAN+rVV10 is usually too narrow, so it needn't be nearer the real one than the gap without."], "structure": {"cell": {"a": 7.354, "c": 20.799}, "sites": [["Tl", "6c", 0, 0, 0.133], ["Pa", "6c", 0, 0, 0.336], ["Se", "18f", 0.0045, 0.403, 0.9217]], "relaxed_in": "r²SCAN+rVV10", "starting_structure": "a guess, made by putting other elements into another crystal's structure, and relaxing or resizing it with learned potentials"}, "values": {"r²SCAN_gap_without_the_coupling_eV": 0.89, "r²SCAN_gap_with_the_coupling_eV": 0.71, "valence_top_at": "zone-boundary point k = (0, 0, 1.5)", "conduction_bottom_at": "near k = (0, 0, 1)", "valence_spin_splitting_meV": 0, "valence_spin_splitting_coefficient_α_eV_Å": 0, "conduction_spin_splitting_meV": 0, "conduction_spin_splitting_coefficient_α_eV_Å": 0}, "ground_state": {"method": "r²SCAN+rVV10", "program": "dft", "energy_above_hull_meV_per_atom": 12, "magnetic_order": "none"}, "notes_on_the_results": {"notes": ["Without the coupling, neither edge is a threefold level that lies clear of the other bands, so no split-off energy is given."]}, "run_times": {"this_property": ["r²SCAN single point, 2 runs (10 atoms): 5 s (3×3×3 k-mesh) and 18 s (5×5×5 k-mesh) on 4 vCPUs (Intel Xeon).", "r²SCAN single point with band energies (10 atoms, 81 k-points, bands at 89 k-points): 10 s on 16 vCPUs (Intel Xeon).", "r²SCAN single point with band energies, 2 runs (10 atoms, 81 k-points): 12 s (bands at 19 k-points) and 26 s (bands at 34 k-points) on 4 vCPUs (Intel Xeon).", "r²SCAN+SOC single point with band energies (10 atoms, 4×4×4 k-mesh, with a search for the band edges over many further k-points): 16 s on 16 vCPUs (Intel Xeon).", "Together these used 11 vCPU-minutes."]}}